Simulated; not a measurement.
{"formula": "BaCu2(PO4)2", "space_group": "P-1", "property": "electric field gradients and quadrupole couplings", "method": {"name": "r²SCAN+U (U = 3 eV on Cu)", "program": "dft", "known_error": "In our tests on 74 crystals, none a known magnet or with a U, 83 quadrupole couplings lay typically 10% from the measured ones, but small ones can be far off, and in four salts with nearly degenerate d orbitals Fe's Mössbauer splittings were mostly 1.6 to 3 times too large."}, "notes": ["The gradients are for atoms at rest. Vzz is the tensor's principal value of largest size. A coupling is the size of eQVzz/h, for the isotope's tabulated quadrupole moment Q (Stone, IAEA, INDC(NDS)-0833, 2021). A site's number counts its element's sites in the structure's order.", "The gradients are those of the magnetic state, whose order, uneven filling of the orbitals or slight distortion can give a site a gradient or an asymmetry that the structure's symmetry forbids. Where it makes a site's atoms differ, the largest is given. An NQR line leaves out the hyperfine field of that order, which would split it.", "The remaining notes are on the crystal's structure and ground state.", "In our tests on ten oxides and oxychlorides of divalent Cu, the gap in r²SCAN with a U missed measured ones by 0.4 eV on average, and was from 1.0 too narrow to 0.4 too wide.", "r²SCAN+U can choose the wrong magnetic order, or give one to a crystal that really has none.", "With a U, an order of the d orbitals can distort a crystal far more than it really does."], "caution": "Some of these results are doubtful; see the notes after them.", "structure": {"cell": {"a": 4.758, "b": 4.821, "c": 8.106, "alpha": 87.58, "beta": 75.4, "gamma": 63.53}, "sites": [["Ba", "1a", 0, 0, 0], ["Cu", "2i", 0.3281, 0.8142, 0.4903], ["P", "2i", 0.1768, 0.3987, 0.2751], ["O", "2i", 0.1442, 0.7193, 0.326], ["O", "2i", 0.1581, 0.6036, 0.668], ["O", "2i", 0.3, 0.3355, 0.0826], ["O", "2i", 0.4228, 0.135, 0.3609]], "relaxed_in": "r²SCAN+U (U = 3 eV on Cu)", "starting_structure": "a calculated one from the Open Quantum Materials Database"}, "values": {"sites": {"Ba": {"Vzz_1e21_V_per_m2": 11.4, "asymmetry": 0.63, "isotope": "137Ba", "quadrupole_coupling_size_MHz": 65.0, "highest_NQR_line_MHz": 34.6}, "Cu": {"Vzz_1e21_V_per_m2": -17.3, "asymmetry": 0.14, "Vzz_axis": "at 85° to its shortest bond (to O)", "isotope": "63Cu", "quadrupole_coupling_size_MHz": 92.2, "highest_NQR_line_MHz": 46.3}, "P": {"Vzz_1e21_V_per_m2": -2.7, "asymmetry": 0.87}, "O1": {"Vzz_1e21_V_per_m2": 9.75, "asymmetry": 0.58, "isotope": "17O", "quadrupole_coupling_size_MHz": 6.04, "highest_NQR_line_MHz": 1.71}, "O2": {"Vzz_1e21_V_per_m2": 9.77, "asymmetry": 0.3, "isotope": "17O", "quadrupole_coupling_size_MHz": 6.05, "highest_NQR_line_MHz": 1.78}, "O3": {"Vzz_1e21_V_per_m2": 7.47, "asymmetry": 0.15, "isotope": "17O", "quadrupole_coupling_size_MHz": 4.62, "highest_NQR_line_MHz": 1.38}, "O4": {"Vzz_1e21_V_per_m2": 9.06, "asymmetry": 0.78, "isotope": "17O", "quadrupole_coupling_size_MHz": 5.61, "highest_NQR_line_MHz": 1.54}}}, "ground_state": {"method": "r²SCAN+U", "program": "dft", "energy_above_hull_meV_per_atom": 1, "magnetic_order": "antiferromagnetic"}, "notes_on_the_results": {"notes": ["By Löwdin's projections, Cu's d orbitals hold 9.24 electrons, and dxy + dx²−y² − (dxz + dyz)/2 − dz² is −0.69, with z along the axis of Vzz. These counts move charge from anions to cations, so they compare only between sites with like neighbours, and to about 0.03 electron. A positive imbalance makes Vzz more positive, but uneven p orbitals, which aren't counted, often outweigh it.", "Where the asymmetry is near 1, Vzz's sign and axis say little.", "The remaining notes are on the crystal's structure and ground state.", "The crystal's relaxation began in space group R-3 with 13 atoms in the primitive cell, and didn't keep that symmetry.", "The electrons with a U may settle in several states, and this is the lowest that a search found in this cell."]}, "run_times": {"this_property": ["r²SCAN+U single point with electric field gradients (13 atoms, 256 k-points, spin-polarised): 43 s on 16 vCPUs (AMD EPYC).", "r²SCAN+U single point (13 atoms, 256 k-points, spin-polarised): 81 s on 16 vCPUs (AMD EPYC).", "Together these used 33 vCPU-minutes."]}}